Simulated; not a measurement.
{"formula": "ZnSnTeO6", "space_group": "P-31c", "property": "Mössbauer parameters", "of": {"nucleus": "119Sn"}, "method": {"name": "r²SCAN", "program": "dft", "known_error": "In our tests its isomer shifts missed 27 measured ones by 0.12 mm/s on average, and its splittings were typically a quarter off, and too large for tin(II)."}, "notes": ["The parameters are for atoms at rest. Velocities are for the γ ray of 23.87 keV. The splitting has the sign of eQVzz, for the excited level's tabulated quadrupole moment Q of −132 mb (Stone, IAEA, INDC(NDS)-0833, 2021).", "The isomer shift is against CaSnO₃ or SnO₂, from the density at the nucleus by a straight line that is fitted to the measured shifts of 27 sites. How well it ranks similar crystals hasn't been tested.", "Spin–orbit coupling is left out, which can move the gradients at and beside Sn and Te. In our tests it moved some heavy elements' by next to nothing, and Bi's in Bi₂Se₃ by over half.", "The remaining notes are on the crystal's structure and ground state.", "The gap of an oxide of Zn, Cd, In or tetravalent Sn in r²SCAN is often half the real one."], "structure": {"cell": {"a": 5.208, "c": 8.935}, "sites": [["Zn", "2b", 0, 0, 0], ["Sn", "2c", "1/3", "2/3", 0.25], ["Te", "2d", "2/3", "1/3", 0.25], ["O", "12i", 0.019, 0.3602, 0.631]], "relaxed_in": "r²SCAN", "starting_structure": "a guess, made by putting other elements into a known structure and scaling its cell"}, "values": {"sites": {"Sn": {"isomer_shift_mm_per_s": 0.15, "quadrupole_splitting_mm_per_s": -0.65, "Vzz_1e21_V_per_m2": 7.83, "asymmetry": 0, "Vzz_axis": "along c"}}}, "ground_state": {"method": "r²SCAN", "program": "dft", "energy_above_hull_meV_per_atom": 72, "magnetic_order": "none"}, "notes_on_the_results": {"notes": ["By Löwdin's projections, Sn's valence shell holds 0.83 s and 1.47 p electrons, of which the p orbital along the axis of Vzz holds 0.47 electrons, and the two across it 0.50 each on average. These counts move charge from anions to cations, so they compare only between sites with like neighbours, and to about 0.03 electron. In our tests an imbalance of under 0.2 electron followed the gradient poorly. In a few test crystals an s electron was worth about +3.6 mm/s of shift, and a p electron −0.4.", "The remaining notes are on the crystal's structure and ground state.", "The crystal lies 72 meV per atom above another structure of this formula, one built by analogy with a form of MnSnTeO₆, in space group P321."]}, "run_times": {"this_property": ["r²SCAN single point with electric field gradients (18 atoms, 245 k-points): 12 s on 4 vCPUs (AMD EPYC).", "r²SCAN single point (18 atoms, 245 k-points): 18 s on 4 vCPUs (AMD EPYC).", "Together these used 2.0 vCPU-minutes."]}}